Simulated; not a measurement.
{"formula": "Ba2TiIrO6", "space_group": "Fm-3m", "property": "magnetocrystalline anisotropy and orbital moments", "method": {"name": "r²SCAN with spin–orbit coupling, by second variation with a local stand-in for r²SCAN's exchange–correlation kernel in the spins' response", "program": "dft", "known_error": "On 20 ferromagnetic metals in our tests, given their measured structures and orders, it had the measured easy direction for 15 and the anisotropy constant within a factor of two for 10, but another order can reverse its sign."}, "notes": ["These values belong to the calculated collinear order, which may well not be the real one, and another order would have others.", "The finest k-mesh has 343 points, with 80 empty bands and a smearing of 0.1 eV.", "By its cubic symmetry the crystal has no anisotropy of second order.", "The remaining notes are on the crystal's structure and ground state.", "Without a U, r²SCAN can turn an insulating oxide or halide with moments into a metal.", "The magnetic orders were compared without spin–orbit coupling, which is strong on Ir, and can change which is lowest.", "r²SCAN can give a metal moments that are too large, or that the real one lacks, and can choose the wrong order."], "caution": "The crystal's structure or ground state is in some doubt; see the notes after the results.", "values": {"anisotropy_constant_MJ_per_m3": null}, "structure": {"cell": {"a": 8.003}, "sites": [["Ba", "8c", 0.25, 0.25, 0.25], ["Ti", "4a", 0, 0, 0], ["Ir", "4b", 0.5, 0.5, 0.5], ["O", "24e", 0.2475, 0, 0]], "relaxed_in": "r²SCAN", "starting_structure": "a calculated one from the Alexandria database"}, "ground_state": {"method": "r²SCAN", "program": "dft", "energy_above_hull_meV_per_atom": 10, "magnetic_order": "ferromagnetic"}, "notes_on_the_results": {"notes": ["None of the figures below is given as a value, since it is an oxide or a halide that comes out as a metal, which is often false and then spoils the anisotropy.", "Spin–orbit coupling is added to the collinear state by second variation. In r²SCAN the spin moments within atomic spheres are Ti −0.05, Ir 0.44, O 0.08 μB. The net spin moment gives μ₀M = 0.09 T.", "Orbital moments within atomic spheres, in second variation, with the spins along a, and positive where parallel to the atom's spin: Ti −0.003; Ir 0.177; O 0.012 μB.", "The remaining notes are on the crystal's structure and ground state.", "The Ir ions lie on a symmetry axis and, by a rough count from the net moment, may have their d level partly filled. Uniform strains that split it led to no clearly lower state, but no run started from a Jahn–Teller distortion that alternates from ion to ion. So r²SCAN could have missed a gap that needs such a distortion, or an order of the orbitals or charges.", "Spin–orbit coupling takes the ground state's largest spin moment from 0.44 to 0.13 μB."]}, "run_times": {"this_property": ["r²SCAN single point with force-theorem magnetic anisotropy (10 atoms, 7×7×7 k-mesh, spin-polarised): 28 s on 4 vCPUs (Intel Xeon)."]}}